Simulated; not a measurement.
{"formula": "NiMn2Te4", "space_group": "C2/m", "property": "plasma frequency and Fermi velocity", "method": {"name": "r²SCAN", "program": "The DFT code and BoltzTraP2 26.3.1", "known_error": "In our tests on 28 metals, its plasma frequencies missed the measured ones by 13% in the median and were mostly too high, most of all in the magnets Fe and FeSn, at 1.7 and 2.6 times the measured."}, "notes": ["BoltzTraP2 interpolated the bands from 2684 irreducible k-points. The sums over the Fermi surface are at 300 K, without spin–orbit coupling. The plasma frequency is Drude's, unscreened. All electrons are taken to have one mean free path λ, which isn't calculated. Correlations that make electrons heavier are left out.", "These are the figures of the magnetic order that is given, and can change much with that order.", "The remaining notes are on the crystal's structure and ground state.", "r²SCAN can give a metal moments that are too large, or that the real one lacks, and can choose the wrong order."], "caution": "The crystal's structure or ground state is in some doubt; see the notes after the results.", "structure": {"cell": {"a": 13.659, "b": 4.008, "c": 6.949, "beta": 119.26}, "sites": [["Ni", "2a", 0, 0, 0], ["Mn", "4i", 0.2565, 0, 0.2731], ["Te", "4i", 0.1123, 0, 0.4481], ["Te", "4i", 0.3739, 0, 0.0321]], "relaxed_in": "r²SCAN", "starting_structure": "a calculated one from the Alexandria database"}, "values": {"plasma_frequency_eV": 3.18, "rms_fermi_velocity_1e5_m_per_s": 5.25, "resistivity_times_mean_free_path_1e-16_ohm_m2": 27.8, "lowest_plasma_frequency_eV": 2.88, "highest_plasma_frequency_eV": 3.5, "resistivity_times_mean_free_path_along_best_axis_1e-16_ohm_m2": 24.0, "resistivity_times_mean_free_path_along_worst_axis_1e-16_ohm_m2": 34.3, "spin_polarisation_of_current_percent": 57}, "ground_state": {"method": "r²SCAN", "program": "dft", "energy_above_hull_meV_per_atom": 85, "magnetic_order": "ferrimagnetic"}, "notes_on_the_results": {"notes": ["The plasma frequency is 3.50 eV at 18° from the normal to the bc plane, 3.13 along b and 2.88 at 18° from c, with a root mean square of 3.18.", "The resistivity times λ is 24.0 × 10⁻¹⁶ Ω m² at 15° from the normal to the bc plane, 26.9 along b and 34.3 at 15° from c, with a harmonic mean of 27.8.", "The mean plasma frequency is 2.82 eV for the majority spin and 1.47 eV for the minority spin, which add in squares. In these sums the two spins have 0.27 and 0.07 states per eV and atom, with root-mean-square velocities of 5.21 and 5.42 × 10⁵ m/s. With one relaxation time, the current's spin polarisation is 57%, in favour of the majority spin.", "The remaining notes are on the crystal's structure and ground state.", "Another structure of this formula, one from Alexandria in space group Fd-3m, lies 17 meV per atom below the crystal."]}, "run_times": {"this_property": ["r²SCAN single point with band energies, 11 runs (7 atoms, 560 k-points, spin-polarised): from 17 s (bands at 320 k-points) to 53 s (bands at 671 k-points) on 16 vCPUs, summing to 7.3 min.", "BoltzTraP2, band interpolation and Boltzmann transport, 4 runs (7 atoms, 10 bands): from 6 s (137 irreducible k-points) to 40 s (2,684 irreducible k-points) on 4 vCPUs (AMD EPYC), summing to 61 s.", "Together these used 2.0 vCPU-hours."]}}